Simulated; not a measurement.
{"formula": "Rh2ZnAl", "space_group": "Pmma", "property": "Bader charges", "method": {"name": "r²SCAN, with Bader's analysis of the density", "program": "our DFT code", "known_error": "In our tests on over 100 crystals, our DFT code's and VASP's mean charges of an element differed by 0.01 e in the median, and by about 0.3 e at most, in perchlorates, where our DFT code's match a calculation with all the electrons."}, "notes": ["Sites are numbered by element in the order of the structure's list, and are given only where an element's atoms differ by 0.05 e or more.", "A Bader charge is not an oxidation state: in a salt it's usually smaller, and in an alloy it also counts how the atoms share the space.", "Our own script averages the atoms' charges, and gives any maximum of the density on a bond between two like atoms of a non-metal or metalloid to those atoms.", "Electrons between the atoms, as in an electride, count as an atom's unless the density has a maximum there."], "structure": {"cell": {"a": 4.22, "b": 2.976, "c": 8.418}, "sites": [["Rh", "2e", 0.25, 0, 0.1206], ["Rh", "2e", 0.25, 0, 0.6317], ["Zn", "2f", 0.25, 0.5, 0.3783], ["Al", "2f", 0.25, 0.5, 0.8736]], "relaxed_in": "r²SCAN", "starting_structure": "a calculated one from the Alexandria database"}, "values": {"mean_charges_e": {"Rh": -1.27, "Zn": 0.46, "Al": 2.09}, "charges_of_unlike_sites_e": {"Rh1": -1.58, "Rh2": -0.96}, "mean_basin_volumes_Å3": {"Rh": 18.7, "Zn": 10.5, "Al": 5.0}}, "ground_state": {"method": "r²SCAN", "program": "our DFT code", "energy_above_hull_meV_per_atom": 6, "magnetic_order": "none"}, "notes_on_the_results": {"notes": ["The remaining notes are on the crystal's structure and ground state.", "The crystal lies 6 meV per atom above another structure of this formula, one from OQMD in space group P4/mmm."]}, "run_times": {"this_property": ["Our DFT code, r²SCAN single point with Bader charges (8 atoms, 840 k-points): 31 s on 4 vCPUs (Intel Xeon)."]}}